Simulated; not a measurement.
{"formula": "Sc2TiIr3", "space_group": "P4/mmm", "property": "Mössbauer parameters", "of": {"nucleus": "193Ir"}, "method": {"name": "r²SCAN", "program": "dft", "known_error": "These runs use's own PAW data, which differ from the ground state's."}, "notes": ["Spin–orbit coupling is left out, which can move the gradients at and beside Ir. In our tests it moved some heavy elements' by next to nothing, and Bi's in Bi₂Se₃ by over half."], "values": {"sites": {"Ir1": {"isomer_shift_mm_per_s": 1.44, "quadrupole_splitting_mm_per_s": 3.88, "Vzz_1e21_V_per_m2": 25.2, "asymmetry": 0, "Vzz_axis": "along c"}, "Ir2": {"isomer_shift_mm_per_s": 1.19, "quadrupole_splitting_mm_per_s": 0.32, "Vzz_1e21_V_per_m2": 2.06, "asymmetry": 0, "Vzz_axis": "along c"}}, "mean_isomer_shift_mm_per_s": 1.28}, "structure": {"cell": {"a": 3.071, "c": 10.235}, "sites": [["Sc", "2g", 0, 0, 0.3328], ["Ti", "1a", 0, 0, 0], ["Ir", "1d", 0.5, 0.5, 0.5], ["Ir", "2h", 0.5, 0.5, 0.1502]], "relaxed_in": "r²SCAN", "starting_structure": "a guess, made by putting other elements into another crystal's structure, and relaxing or resizing it with learned potentials"}, "ground_state": {"method": "r²SCAN", "program": "dft", "energy_above_hull_meV_per_atom": 17, "magnetic_order": "none"}, "notes_on_the_results": {"notes": ["The parameters are for atoms at rest. Velocities are for the γ ray of 73 keV. The splitting has the sign of eQVzz, for the ground level's tabulated quadrupole moment Q of +751 mb (Stone, IAEA, INDC(NDS)-0833, 2021). A site's number counts its element's sites in the structure's order.", "By Löwdin's projections in the DFT code, Ir1's d orbitals hold 8.12 electrons, and dxy + dx²−y² − (dxz + dyz)/2 − dz² is −0.10, with z along the axis of Vzz; Ir2's d orbitals hold 8.06 electrons, and dxy + dx²−y² − (dxz + dyz)/2 − dz² is −0.13, with z along the axis of Vzz. These counts move charge from anions to cations, so they compare only between sites with like neighbours, and to about 0.03 electron. A positive imbalance makes Vzz more positive, but uneven p orbitals, which aren't counted, often outweigh it.", "The isomer shift is against Ir metal, from the density at the nucleus by a straight line that is fitted to the measured shifts of 7 sites. So few sites make the known error itself unsure, and five of them are complex ions, which we calculated in salts of our own choice."]}, "run_times": {"this_property": ["r²SCAN single point with electric field gradients (6 atoms, 4,332 k-points): 46 s on 4 vCPUs (Intel Xeon).", "r²SCAN single point with electric field gradients on a coarser k-mesh as a check (6 atoms, 1,936 k-points): 18 s on 4 vCPUs (Intel Xeon).", "r²SCAN single point (6 atoms, 972 k-points): 17 s on 4 vCPUs (AMD EPYC).", "Together these used 5.4 vCPU-minutes."]}}